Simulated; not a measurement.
{"formula": "TmPdAl", "space_group": "Pnma", "property": "orbital make-up of the electronic states", "method": {"name": "r²SCAN, with Löwdin's projections of the states", "program": "our DFT code", "known_error": "In our tests on 61 crystals, our DFT code and VASP agreed within 0.05 eV on a centre and 1 point on a share nine times in ten, but another choice of orbitals often changes a share by 10 to 60% of itself, and typically moves a centre by 0.1 eV, or by 0.3 for an early metal's d and 0.7 for a metal's p."}, "notes": ["Our DFT code projects the states on free atoms' orbitals, made orthogonal by Löwdin's method, and our own script averages over energy, so counts and shares are approximate.", "A shell's centre is the mean energy of the middle 80% of its filled states, over all its element's atoms, and its marks are the means around their 10% and 90% points. Its count includes its share of the bonds, so a formally empty shell has one too.", "Energies are from the Fermi level, and states are counted down to −12 eV, or −17 for Tm 5d and Al 3p. A shell may have gaps between its marks, so its centre is a mean and needn't be a level. Weight in a distant band can pull a mark far out, and the centre too.", "Densities of states are of both spins, and are converged to about 5%, except beside narrow peaks and in dips. Those at the Fermi level are averaged over about 0.1 eV, so beside a steep edge they take in its tail.", "The rest of the states lies in shells that aren't named, such as most elements' outer s, or in no orbital, as between the atoms. Most metals' empty p shells aren't projected on, so their neighbours' counts and shares take in part of that weight.", "The d shell of Tm is wide enough to take in part of the neighbours' states, so its weight in the filled states and at the Fermi level can be too high.", "The remaining notes are on the crystal's structure and ground state.", "Tm is calculated as trivalent, with its 4f electrons held in the core, so their moment and levels are left out. Its PAW file is pslibrary's, regenerated with an added f projector that was set by agreement with VASP."], "caution": "The crystal's structure or ground state is in some doubt; see the notes after the results.", "structure": {"cell": {"a": 6.773, "b": 4.38, "c": 7.713}, "sites": [["Tm", "4c", 0.0331, 0.25, 0.1799], ["Pd", "4c", 0.2673, 0.25, 0.8803], ["Al", "4c", 0.1421, 0.25, 0.5611]], "relaxed_in": "r²SCAN", "starting_structure": "a calculated one from the Materials Project"}, "values": {"filled_shells": {"Tm 5d": {"electrons_per_atom": 2.0, "centre_eV": -2.65, "lower_mark_eV": -5.7, "upper_mark_eV": -0.5}, "Pd 4d": {"electrons_per_atom": 9.2, "centre_eV": -4.03, "lower_mark_eV": -5.0, "upper_mark_eV": -2.9}, "Al 3p": {"electrons_per_atom": 2.3, "centre_eV": -2.88, "lower_mark_eV": -5.8, "upper_mark_eV": -0.6}}, "states_at_the_fermi_level_per_eV_per_atom": 0.39, "mean_states_per_eV_per_atom_in_ranges_from_the_fermi_level": {"−1.5 to 0 eV": 0.47, "−0.3 to 0 eV": 0.37, "0 to 0.3 eV": 0.42, "0 to 1.5 eV": 0.63}, "shares_at_the_fermi_level_percent": {"Tm 5d": 43, "Al 3p": 32, "Pd 4d": 10, "the rest": 15}, "states_at_the_fermi_level_per_eV_per_atom_of_its_element": {"Tm 5d": 0.5, "Pd 4d": 0.12, "Al 3p": 0.37}}, "ground_state": {"method": "r²SCAN", "program": "our DFT code", "energy_above_hull_meV_per_atom": 0, "magnetic_order_without_4f_moments": "none"}, "notes_on_the_results": {"notes": ["Within 1.5 eV of the Fermi level the density of states, per eV and atom and averaged over about 0.1 eV, is highest (1.16) at +1.40 eV. Within 1.5 eV of the Fermi level it is lowest (0.33) at −0.35 eV.", "The remaining notes are on the crystal's structure and ground state.", "Learned potentials relaxed some other structures of this formula and put them higher, and DFT didn't calculate them, so one may still be lower."]}, "run_times": {"this_property": ["Our DFT code, r²SCAN single point with density of states (12 atoms, 240 k-points, 1,350-point k-mesh for the density of states): 26 s on 16 vCPUs (AMD EPYC)."]}}